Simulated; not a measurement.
{"formula": "Co4SnSe8", "space_group": "F-43m", "property": "effective masses", "method": {"name": "r²SCAN without spin–orbit coupling or phonons, as the bare bands' conductivity masses, averaged over each edge's carriers at 300 K", "program": "The DFT code and BoltzTraP2 26.3.1"}, "notes": ["The distance to the next band is the least at one k-point, among the states within 0.1 eV of the edge.", "Spin–orbit coupling on its heavy atoms can change the masses markedly.", "Coordinates of k are in the reciprocal axes of the conventional cell.", "The remaining notes are on the crystal's structure and ground state.", "With spin–orbit coupling a gap in r²SCAN is usually too narrow, so it needn't be nearer the real one than the gap without."], "caution": "Some of these results are doubtful; see the notes after them.", "values": {"electron_mass_mₑ": 0.3, "electron_density_of_states_mass_mₑ": 0.62, "effective_density_of_conduction_states_at_300_K_per_cm3": 1.2e+19, "conduction_bottom_at": "X", "distance_to_the_next_conduction_band_eV": 0.42, "hole_mass_mₑ": 5.6, "hole_density_of_states_mass_mₑ": 23, "effective_density_of_valence_states_at_300_K_per_cm3": 2.8e+21, "valence_top_at": "near k = (0.33, 0.33, 0)", "distance_to_the_next_valence_band_eV": 0.0}, "structure": {"cell": {"a": 10.283}, "sites": [["Co", "16e", 0.3809, 0.3809, 0.3809], ["Sn", "4a", 0, 0, 0], ["Se", "16e", 0.1432, 0.1432, 0.1432], ["Se", "16e", 0.6081, 0.6081, 0.6081]], "relaxed_in": "r²SCAN", "starting_structure": "a calculated one from the Alexandria database"}, "ground_state": {"method": "r²SCAN", "program": "dft", "energy_above_hull_meV_per_atom": 32, "magnetic_order": "none"}, "notes_on_the_results": {"notes": ["HSE06 puts the conduction bottom at Γ, so the electrons' masses may differ from these.", "HSE06 puts the valence top at Γ, so the holes' masses may differ from these.", "The remaining notes are on the crystal's structure and ground state.", "At its size, the gap in r²SCAN is typically 20 to 40% too narrow, by our tests, and can be under half the real one."], "on_the_method": {"known_error": "We have no test on bands as narrow as its holes', whose masses depend strongly on the functional, and whose real carriers often hop as small polarons."}}, "run_times": {"this_property": ["r²SCAN single point with band energies, 3 runs (13 atoms, 5×5×5 k-mesh): from 15 s (bands at 1 k-point) to 34 s (bands at 46 k-points) on 4 vCPUs (AMD EPYC), summing to 73 s.", "r²SCAN single point with band energies, 4 runs (13 atoms, 5×5×5 k-mesh): from 20 s (bands at 92 k-points) to 60 s (bands at 320 k-points) on 16 vCPUs (AMD EPYC), summing to 2.5 min.", "BoltzTraP2, band interpolation and Boltzmann transport (13 atoms, 6 bands, 271 irreducible k-points): 9 s on 4 vCPUs (AMD EPYC).", "Together these used 46 vCPU-minutes."]}}